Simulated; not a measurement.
{"formula": "Sr2PtAgSn2", "space_group": "Pmc2_1", "property": "Mössbauer parameters", "of": {"nucleus": "119Sn"}, "method": {"name": "r²SCAN", "program": "dft", "known_error": "In our tests its isomer shifts missed 27 measured ones by 0.12 mm/s on average, and its splittings were typically a quarter off, and too large for tin(II)."}, "notes": ["The parameters are for atoms at rest. Velocities are for the γ ray of 23.87 keV. The splitting has the sign of eQVzz, for the excited level's tabulated quadrupole moment Q of −132 mb (Stone, IAEA, INDC(NDS)-0833, 2021). A site's number counts its element's sites in the structure's order.", "The isomer shift is against CaSnO₃ or SnO₂, from the density at the nucleus by a straight line that is fitted to the measured shifts of 27 sites. How well it ranks similar crystals hasn't been tested.", "Spin–orbit coupling is left out, which can move the gradients at and beside Pt and Sn. In our tests it moved some heavy elements' by next to nothing, and Bi's in Bi₂Se₃ by over half."], "structure": {"cell": {"a": 4.818, "b": 8.181, "c": 7.829}, "sites": [["Sr", "2a", 0, 0.0536, 0], ["Sr", "2b", 0.5, 0.4449, 0.0237], ["Pt", "2a", 0, 0.3387, 0.7065], ["Ag", "2b", 0.5, 0.1589, 0.316], ["Sn", "2a", 0, 0.3457, 0.3341], ["Sn", "2b", 0.5, 0.1758, 0.6948]], "relaxed_in": "r²SCAN", "starting_structure": "a calculated one, made by putting other elements into a structure from the Materials Project or the Crystallography Open Database and relaxing it with the learned potential PET-OMat"}, "values": {"sites": {"Sn1": {"isomer_shift_mm_per_s": 1.93, "quadrupole_splitting_mm_per_s": -0.98, "Vzz_1e21_V_per_m2": 11.6, "asymmetry": 0.3, "Vzz_axis": "towards a neighbouring Pt"}, "Sn2": {"isomer_shift_mm_per_s": 1.92, "quadrupole_splitting_mm_per_s": -0.88, "Vzz_1e21_V_per_m2": 10.7, "asymmetry": 0.08, "Vzz_axis": "at 84° to its shortest bond (to Pt)"}}, "mean_isomer_shift_mm_per_s": 1.93}, "ground_state": {"method": "r²SCAN", "program": "dft", "energy_above_hull_meV_per_atom": 38, "magnetic_order": "none"}, "notes_on_the_results": {"notes": ["By Löwdin's projections, Sn1's valence shell holds 1.38 s and 2.99 p electrons, of which the p orbital along the axis of Vzz holds 0.90 electrons, and the two across it 1.05 each on average; Sn2's valence shell holds 1.38 s and 3.01 p electrons, of which the p orbital along the axis of Vzz holds 0.96 electrons, and the two across it 1.02 each on average. These counts move charge from anions to cations, so they compare only between sites with like neighbours, and to about 0.03 electron. In our tests an imbalance of under 0.2 electron followed the gradient poorly. In a few test crystals an s electron was worth about +3.6 mm/s of shift, and a p electron −0.4."]}, "run_times": {"this_property": ["r²SCAN single point with electric field gradients, 2 runs (12 atoms): 16 s (300 k-points) and 42 s (600 k-points) on 16 vCPUs (AMD EPYC).", "r²SCAN single point (12 atoms, 300 k-points): 27 s on 16 vCPUs (AMD EPYC).", "Together these used 23 vCPU-minutes."]}}